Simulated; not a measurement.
{"step": "Co(C2H5)Cl* → Co(C2H4)Cl* + H*", "face": "Co(0001)", "about": "Part of a network of reactions for the thermal atomic layer deposition of Co on itself. The slab was cut from the crystal at rev-vdW-DF2's lattice (a = 2.478, c = 4.003 Å), and is 6.0 Å thick, with its lowest 50% of atoms held. It's a magnet in rev-vdW-DF2, with up to 1.7 μB on an atom, and the learned potentials that proposed its structures take no spin. In rev-vdW-DF2's tests of this slab with Cl, CO and an adatom, a finer k-mesh than the energies' moved an energy of adsorption by up to 0.02 eV (1.2%), a wider cell (where the site was the same) by 0.01 eV (0.7%), and more held layers by 0.02 eV (0.9%), where the percentages are of those energies' mean size. r²SCAN+rVV10 makes the clean slab a stronger magnet than rev-vdW-DF2 does (1.80 μB an atom against 1.67), and can stand apart on it: counted from CH₄ and H₂, it puts a C atom 0.67 eV higher, against at most 0.13 on the pure metals without spin.", "method": "Plane-wave PAW DFT in our DFT code. rev-vdW-DF2 made the structures and vibrations, from starts that learned potentials proposed, and r²SCAN+rVV10, optB88-vdW and RPBE are single points on those structures. optB88-vdW is close kin to rev-vdW-DF2, so their agreement shows little, and RPBE has no dispersion, so it binds large fragments too weakly. A star marks what is adsorbed. Each fragment is alone in its cell on a clean face, where a film that grows is crowded and rough. Energies are electronic, with no zero-point energy unless they say so. The slab is Co64, with its lowest 32 atoms held, in a cell of 0.85 nm² by 22.5 Å, with a dipole correction. Its k-mesh is 2×2 shifted for structures and 3×3 shifted for energies, which are extrapolated from a Gaussian smearing of 0.2 eV. Each energy had a search for lower electronic states. rev-vdW-DF2's also tested for a magnet, and the other methods have spin only where it found one. Wavenumbers are with the slab held still, so by the reduced mass the stretch of a bond to one of its atoms is too low, by up to about half where that atom is much the lighter. Reactants and products are each at their lowest found, and apart, from runs that aren't among those timed here. Atoms count as bonded within 1.22 times the sum of their covalent radii plus 0.1 Å, and hollows of different stacking aren't told apart.", "search": "The learned potential PET-MAD began 18 scans and 40 guesses with the bonds half made, and refined the lowest, which it also tried at 24 other places. Another learned potential climbed from 32 copies of the lowest tops. DFT tried 4 of the lowest paths, and a lower one may exist. Moves between sites and conformers are taken to be faster than the step. One calculator jumped between all these structures, which is the likely cause of any warning on its trajectory's energy.", "known_errors": ["Against 15 barriers of small molecules on Ru, Rh, Ir and NiAl, derived from measurements (three are those of functionals that match molecular beams, one of them RPBE), the mean absolute error was 0.41 eV (46% of the mean size) in rev-vdW-DF2, 0.50 (55%) in r²SCAN+rVV10, 0.35 (39%) in optB88-vdW and 0.16 (18%) in RPBE. On average rev-vdW-DF2 put the 7 from the gas 0.56 eV (77%) too low, the 5 splittings on the surface 0.29 eV (31%) too low and the 3 recombinations 0.28 eV (22%) too high. In rev-vdW-DF2, 29 differences between them of over 0.2 eV (0.87 on average) were 58% off, and 86% had the right sign. So rev-vdW-DF2 missed our pass mark (0.2 eV and 25%, with differences under 50% off and 85% right in sign). RPBE met it. Trends between faces are barely tested. No measured case had a halogen, a precursor or a large ligand, or was on Mo or a silicide.", "In all 26 whole reactions that were checked against tabulated enthalpies (of metal halides, carbonyls and RuO₄), all four methods put the way from the gaseous precursor to the film too far uphill, by a mean 1.6 to 1.9 eV a molecule (47% to 57% of the mean size). Their spread doesn't show this error, and how it's shared among the steps is unknown.", "A random 162 steps were searched again on PET-MAD alone, about three times as hard and from another seed. In rev-vdW-DF2 its top was over 0.1 eV lower (about 14% of a typical barrier) in 24, and that much higher in 11. Only 10 of the lower ones were converged saddles that lead to the products, and those were at most 0.5 eV lower.", "As a test of the program alone, VASP made r²SCAN+rVV10 single points on the same structures for 1099 steps of smaller fragments without spin. Its barriers differed from our DFT code's by a mean 0.004 eV (0.6% of their mean size), and by at most 0.03."], "outcome": "The top is a saddle that was converged on DFT's forces, with a negative curvature along its mode. DFT relaxations from its two sides gave the structures before and after it. Those could stop at 0.05 eV/Å, so either may be a shelf and no true minimum.", "top_above_the_reactants_eV": {"rev-vdW-DF2": 0.6, "r²SCAN+rVV10": 0.56, "optB88-vdW": 0.67, "RPBE": 0.8, "range": "0.24 eV, 37% of their mean size (0.11 eV without RPBE)"}, "reaction_energy_eV": {"rev-vdW-DF2": -0.46, "r²SCAN+rVV10": -0.41, "optB88-vdW": -0.31, "RPBE": -0.07, "range": "0.39 eV, 125% of their mean size (0.15 eV without RPBE)", "signs": "agree"}, "rates": {"about": "By transition-state theory, at kT/h over the highest in free energy of the top and the two sides, with no tunnelling, diffusion or count of equivalent paths. Where two fragments meet, a constant is per site, and is to be multiplied by both coverages. The adsorbate's atoms vibrate harmonically on a rigid slab, with imaginary modes and those under 50 cm⁻¹ raised to that, which understates the entropy of what is loosely bound.", "°C": [200, 300, 400], "forward": {"rev-vdW-DF2_zero_point_change_to_the_top_eV": -0.13, "rev-vdW-DF2_prefactor_over_the_top_at_300_°C_per_s": "1.2e+12", "log10_rate_constant_per_s": {"rev-vdW-DF2": [7.0, 7.9, 8.6], "r²SCAN+rVV10": [7.4, 8.3, 8.9], "optB88-vdW": [6.2, 7.3, 8.0], "RPBE": [4.9, 6.2, 7.1], "range": [2.5, 2.1, 1.8], "range_without_RPBE": [1.2, 1.0, 0.9]}}, "backward": {"rev-vdW-DF2_zero_point_change_to_the_top_eV": 0.01, "rev-vdW-DF2_prefactor_over_the_top_at_300_°C_per_s": "1.4e+13", "log10_rate_constant_per_s": {"rev-vdW-DF2": [1.7, 3.8, 5.2], "r²SCAN+rVV10": [2.7, 4.5, 5.9], "optB88-vdW": [2.5, 4.4, 5.7], "RPBE": [3.7, 5.4, 6.6], "range": [2.0, 1.6, 1.4], "range_without_RPBE": [1.0, 0.7, 0.7]}}}, "in_rev-vdW-DF2": {"apart": {"Co(C2H5)Cl*": "Co to 4 Co; C to 1 Co; Cl to 1 Co", "Co(C2H4)Cl*": "Co to 3 Co; C to 1 Co; C to 3 Co; Cl to 1 Co", "H*": "H to 3 Co"}, "along_the_path": {"before": {"eV_against_the_top_on_the_structures_mesh": -0.61, "parting_C5–H6_Å": 1.1, "bonded": "Co to 4 Co; C to 1 Co; Cl to 1 Co"}, "top": {"eV_against_the_top_on_the_structures_mesh": 0.0, "parting_C5–H6_Å": 1.45, "bonded": "Co to 4 Co; C to 1 Co (×2); H to 1 Co; Cl to 2 Co"}, "after": {"eV_against_the_top_on_the_structures_mesh": -0.17, "parting_C5–H6_Å": 2.05, "bonded": "Co to 4 Co; C to 1 Co (×2); H to 3 Co; Cl to 2 Co"}}, "at_the_top": {"bonds_to_the_slab_Å": {"Co1–Co(s)": [2.21, 2.32, 2.6, 2.6], "C2–Co(s)": [2.2], "C5–Co(s)": [2.15], "H6–Co(s)": [1.65], "Cl9–Co(s)": [2.36, 2.52]}, "own_bonds_Å": {"Co1–C2": 1.97, "C2–H3": 1.14, "C2–H4": 1.1, "C2–C5": 1.47, "C5–H7": 1.1, "C5–H8": 1.09, "Co1–Cl9": 2.26}, "bader_charge_e": -0.55, "bader_charges_e": {"Co1": 0.34, "C2": -0.26, "H3": -0.0, "H4": 0.04, "C5": -0.11, "H6": -0.12, "H7": 0.05, "H8": 0.05, "Cl9": -0.55}, "work_function_eV": {"clean": 5.21, "with_it": 4.31}, "d_band_centre_of_the_bonded_atoms_when_clean_eV": -1.39, "moment_of_the_cell_μB": {"clean": 106.89, "with_it": 107.75}, "largest_move_of_a_slab_atom_Å": 0.53, "wavenumbers_cm-1": "683i 72 83 96 120 160 169 205 216 265 396 444 500 666 872 1004 1028 1086 1104 1193 1342 1413 1450 2560 2986 2996 3063", "structure_Å": "Co1 0.00 0.00 1.77; C2 0.63 -1.67 2.59; H3 -0.02 -1.08 3.33; H4 1.70 -1.54 2.82; C5 0.20 -3.07 2.52; H6 0.10 -3.75 1.25; H7 0.93 -3.81 2.87; H8 -0.81 -3.29 2.88; Cl9 -0.94 2.01 2.16; Co(s) 0.18 -2.28 0.52; Co(s) -1.16 -0.25 -0.09; Co(s) 0.18 1.97 0.08; Co(s) 1.45 -0.19 -0.02; Co(s) -2.34 1.96 0.06"}}, "run_times": ["a search for a fragment's poses with the learned potential PET-MAD (73 atoms): 456 s on 16 vCPUs (AMD EPYC).", "a search for a step's saddles with the learned potential PET-MAD (73 atoms): 880 s on 16 vCPUs (AMD EPYC).", "rev-vdW-DF2 search for a saddle and its ends in our DFT code, with the learned potential PET-MAD choosing the steps, 2 runs (73 atoms): 1,103 to 1,433 s each on 16 vCPUs (AMD EPYC).", "rev-vdW-DF2 relaxation of a slab in our DFT code (64 atoms): 82 s on 16 vCPUs (Intel Xeon).", "rev-vdW-DF2 single point on a slab in our DFT code, with a search for lower electronic states, 3 runs (64 to 73 atoms): 138 to 329 s each on 16 vCPUs (Intel Xeon).", "r²SCAN+rVV10 single point on a slab in our DFT code, with a search for lower electronic states, 2 runs (64 to 73 atoms): 241 to 828 s each on 16 vCPUs (AMD EPYC).", "optB88-vdW single point on a slab in our DFT code, with a search for lower electronic states, 2 runs (64 to 73 atoms): 254 to 277 s each on 16 vCPUs (Intel Xeon).", "RPBE single point on a slab in our DFT code, with a search for lower electronic states, 2 runs (64 to 73 atoms): 124 to 164 s each on 16 vCPUs (AMD EPYC).", "searches for saddles and their ends with a learned potential, and not DFT (73 atoms): 15 s on one shared H100.", "rev-vdW-DF2 force constants of an adsorbate by finite differences in our DFT code, 2 runs (73 atoms): 879 to 2,143 s each on 16 vCPUs (AMD EPYC, Intel Xeon)."]}